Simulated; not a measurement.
{"formula": "Ca2Pd2Sn", "space_group": "Immm", "property": "Mössbauer parameters", "of": {"nucleus": "119Sn"}, "method": {"name": "r²SCAN", "program": "dft", "known_error": "In our tests its isomer shifts missed 27 measured ones by 0.12 mm/s on average, and its splittings were typically a quarter off, and too large for tin(II)."}, "notes": ["The parameters are for atoms at rest. Velocities are for the γ ray of 23.87 keV. The splitting has the sign of eQVzz, for the excited level's tabulated quadrupole moment Q of −132 mb (Stone, IAEA, INDC(NDS)-0833, 2021).", "The isomer shift is against CaSnO₃ or SnO₂, from the density at the nucleus by a straight line that is fitted to the measured shifts of 27 sites. How well it ranks similar crystals hasn't been tested.", "Spin–orbit coupling is left out, which can move the gradients at and beside Sn. In our tests it moved some heavy elements' by next to nothing, and Bi's in Bi₂Se₃ by over half."], "values": {"sites": {"Sn": {"isomer_shift_mm_per_s": 1.73, "quadrupole_splitting_mm_per_s": -0.22, "Vzz_1e21_V_per_m2": 2.4, "asymmetry": 0.73, "Vzz_axis": "along b"}}}, "structure": {"cell": {"a": 4.49, "b": 5.734, "c": 8.879}, "sites": [["Ca", "4i", 0, 0, 0.299], ["Pd", "4g", 0, 0.2629, 0], ["Sn", "2b", 0, 0.5, 0.5]], "relaxed_in": "r²SCAN", "starting_structure": "a calculated one from the Alexandria database"}, "ground_state": {"method": "r²SCAN", "program": "dft", "energy_above_hull_meV_per_atom": 6, "magnetic_order": "none"}, "notes_on_the_results": {"notes": ["At Sn, a coarser mesh of k-points changes the quadrupole splitting by 0.03 mm/s.", "By Löwdin's projections, Sn's valence shell holds 1.41 s and 3.21 p electrons, of which the p orbital along the axis of Vzz holds 1.02 electrons, and the two across it 1.10 each on average. These counts move charge from anions to cations, so they compare only between sites with like neighbours, and to about 0.03 electron. In our tests an imbalance of under 0.2 electron followed the gradient poorly. In a few test crystals an s electron was worth about +3.6 mm/s of shift, and a p electron −0.4.", "The remaining notes are on the crystal's structure and ground state.", "The crystal lies 6 meV per atom above another structure of this formula, one from OQMD in space group C2/c."]}, "run_times": {"this_property": ["r²SCAN single point with electric field gradients (5 atoms, 3,840 k-points): 13 s on 16 vCPUs (AMD EPYC).", "r²SCAN single point with electric field gradients (5 atoms, 1,568 k-points): 34 s on 4 vCPUs (Intel Xeon).", "r²SCAN single point (5 atoms, 864 k-points): 27 s on 4 vCPUs (Intel Xeon).", "Together these used 7.5 vCPU-minutes."]}}